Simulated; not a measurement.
{"formula": "La(SeO3)F", "space_group": "P-1", "property": "Bader charges", "method": {"name": "r²SCAN, with Bader's analysis of the density", "program": "our DFT code", "known_error": "In our tests on over 100 crystals, our DFT code's and VASP's mean charges of an element differed by 0.01 e in the median, and by about 0.3 e at most, in perchlorates, where our DFT code's match a calculation with all the electrons."}, "notes": ["A Bader charge is not an oxidation state: in a salt it's usually smaller, and in an alloy it also counts how the atoms share the space.", "Our own script averages the atoms' charges, and gives any maximum of the density on a bond between two like atoms of a non-metal or metalloid to those atoms.", "The remaining notes are on the crystal's structure and ground state.", "The gap in r²SCAN is typically 20 to 30% too narrow, by our tests."], "caution": "The crystal's structure or ground state is in some doubt; see the notes after the results.", "values": {"mean_charges_e": {"La": 2.32, "Se": 2.09, "O": -1.2, "F": -0.8}, "mean_basin_volumes_Å3": {"La": 19.1, "Se": 19.0, "O": 17.8, "F": 19.1}}, "structure": {"cell": {"a": 4.672, "b": 6.799, "c": 7.368, "alpha": 92.66, "beta": 94.56, "gamma": 97.56}, "sites": [["La", "2i", 0.0498, 0.1484, 0.2588], ["Se", "2i", 0.1853, 0.3485, 0.777], ["O", "2i", 0.0375, 0.1845, 0.9262], ["O", "2i", 0.071, 0.5047, 0.2613], ["O", "2i", 0.1242, 0.1807, 0.5913], ["F", "2i", 0.4491, 0.8288, 0.7566]], "relaxed_in": "r²SCAN", "starting_structure": "a guess, made by putting other elements into another crystal's structure, and relaxing or resizing it with learned potentials"}, "ground_state": {"method": "r²SCAN", "program": "our DFT code", "energy_above_hull_meV_per_atom": 57, "magnetic_order": "none"}, "notes_on_the_results": {"notes": ["The basins leave out 4% of the cell, where the density is under 0.001 electrons per bohr³.", "The remaining notes are on the crystal's structure and ground state.", "Another structure of this formula, one from the Materials Project in space group P2_1/c, lies 53 meV per atom below the crystal."]}, "run_times": {"this_property": ["Our DFT code, r²SCAN single point with Bader charges (12 atoms, 180 k-points): 15 s on 16 vCPUs (AMD EPYC)."]}}